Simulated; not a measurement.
{"material": "amorphous SiO₂/largely crystalline HfO₂ with an oxide layer of 75% Gd and 25% B", "family": "dipole layers between amorphous silica and largely crystalline hafnia", "design": {"dopant": "B", "codopant": "Gd", "share": 75}, "added_cations_1e14_per_cm2": {"B": 1.81, "Gd": 5.44}, "method": "Learned potentials made this structure. NEP89 quenched the two films, and PET-MAD relaxed them, and then, with every mass set to 25 u, melted the middle of the stack at 5000 K, held it at 3200 K for 4.5 ps, cooled it to 1400 K in 9 ps and then to 100 K, and relaxed it. r²SCAN in VASP at 420 eV (PAW, Γ point, dipole correction) then relaxed it for up to 12 steps, towards 0.12 eV/Å. Atoms tagged 0 stayed where the potentials put them, and those tagged 2 moved as one body. A threshold shift is the vacuum step of a blank, which is the same stack with a layer of HfO₂, less this stack's. The learned potential is poor for open 4f shells, so it melted Y in place of Gd, and only the DFT relaxation tells the two apart. There Gd is trivalent, with its 4f electrons held in the core, so their levels are left out of the gap. Our DFT code has no PAW file of Eu, Gd or Yb with 4f in the core, so VASP calculated these cells. The undoped ones are our DFT code's.", "check_against_measurements": "This method missed its check: for six elements, differences between mean shifts were 0.32 V off, where 0.25 was allowed and predicting no change gives 0.44. That supports a large change's direction, and not its size. The other quantities are unchecked. No measured shift was compared for B. Measured with Gd alone, in other stacks: about −0.35 V from a cap of unknown dose, though +0.11 V without the gate's silicon overlayer (Caraveo-Frescas et al., Applied Physics Letters, 2012).", "limits": "There is no silicon channel, gate metal or fixed charge, and the layer was put at the interface by hand. The potentials have no explicit long-range electrostatics. PET-MAD's energies favour large dipoles more than r²SCAN's do, so it probably exaggerates differences between layers. The slab's free faces can set its gap. The melt's height is fixed by an assumed volume for each oxide, which the added thickness mostly repeats.", "note": "This is one small glass. Its step scatters from glass to glass by 0.6 to 1.2 V, depending on the layer, so only the mean of many is a prediction. A state's shares are of its weight inside VASP's PAW spheres, and another division would give other shares.", "zero_of_the_shifts": "The blank only adds HfO₂ to HfO₂, which should shift nothing, yet its vacuum step lies 0.26 ± 0.05 V from that of the stack with no layer, for an unknown cause. So the zero of these shifts is unsure by about that much, and those from the blank were mostly more negative than the measured ones.", "threshold_shift_of_all_cells_V": {"mean": -0.361, "standard_error": 0.087, "cells": 128, "mean_from_the_stack_with_no_layer": -0.096}, "r2SCAN": {"vacuum_step_hafnia_less_silica_eV": -1.746, "slab_gap_eV": 3.645, "highest_filled_state_shares": {"O": 0.95, "Si": 0.01, "Hf": 0.01, "Gd": 0.04, "B": 0.0}, "lowest_empty_state_shares": {"O": 0.2, "Si": 0.0, "Hf": 0.76, "Gd": 0.04, "B": 0.0}, "threshold_shift_V": 0.324, "largest_force_left_eV_per_angstrom": 0.075, "dopants": {"B": {"effective_coordination_number": 2.96, "oxygen_bond_angstrom": 1.363, "share_of_its_oxygens_on_Si": 0.5, "share_of_its_oxygens_on_Hf": 0.67}, "Gd": {"effective_coordination_number": 4.79, "oxygen_bond_angstrom": 2.274, "share_of_its_oxygens_on_Si": 0.33, "share_of_its_oxygens_on_Hf": 0.74}}, "Si_O_Si_bridges": 37, "oxygens_on_one_Si": 22, "O_O_bonds": 0}, "structure_from_the_learned_potentials": {"cell_angstrom": [10.5, 10.5, 29.0], "elements": "O O Si O O O O O O Si Si O Si Si Si O O O Si O O O Si O O O Si Si O O Si O O O Si O Si O O Si O O O O O Si O Si O Si Si O O Si Si Si O O O O O Si O O O O Si Si O O O O Hf Hf O Hf O O Hf O Hf O O Hf Hf O Hf O Hf O O O O O O Hf O O O O O Hf O Hf O O Hf Hf O O Hf O O O O O O O O O Hf O O O O Hf O O Hf Hf Hf O O Hf O Hf Hf O O O O O Hf O Gd Gd O O B O O O Gd O Gd O Gd O Gd O O O B O", "tags": "10000100011111010100010000011110100100011101110110011100100100010010101011121212111122212122221111112211112121212221212212112212111122222222112211111111111111111111", "positions_angstrom": [[5.099, 4.292, 10.057], [2.27, 1.735, 8.274], [4.449, 5.534, 6.077], [8.019, 7.15, 5.084], [8.524, 3.012, 6.308], [8.318, 2.282, 10.635], [5.318, 6.712, 5.336], [0.569, 9.319, 8.524], [6.514, 10.289, 7.574], [1.94, 1.65, 9.874], [2.875, 9.412, 10.235], [5.874, 8.605, 9.641], [1.159, 1.858, 15.111], [9.347, 3.479, 14.462], [6.81, 8.898, 8.392], [1.353, 1.785, 16.748], [5.598, 1.404, 5.711], [8.342, 9.055, 9.02], [6.651, 0.181, 5.976], [6.735, 7.722, 7.282], [9.37, 0.597, 7.728], [0.211, 0.643, 14.654], [8.494, 4.187, 7.421], [1.124, 5.967, 8.2], [9.398, 8.479, 6.775], [2.342, 7.92, 7.053], [1.857, 1.486, 6.686], [9.595, 2.994, 9.973], [6.706, 10.098, 11.741], [3.665, 4.21, 12.422], [0.405, 7.186, 15.367], [7.057, 4.287, 8.121], [4.562, 3.179, 16.43], [2.818, 5.676, 5.983], [5.484, 4.293, 8.466], [5.845, 2.614, 14.525], [4.62, 2.615, 6.209], [8.17, 0.663, 5.539], [8.886, 5.684, 7.005], [5.666, 9.011, 11.223], [8.604, 6.285, 11.558], [4.482, 6.654, 14.353], [1.88, 10.378, 6.454], [4.109, 9.499, 11.248], [1.925, 0.188, 10.628], [1.637, 6.41, 9.734], [4.791, 5.529, 7.672], [3.606, 4.109, 10.854], [5.714, 7.626, 12.052], [1.972, 9.331, 7.688], [1.638, 6.504, 6.733], [0.43, 2.146, 10.184], [3.041, 2.629, 10.498], [5.761, 6.756, 13.407], [9.27, 1.555, 6.404], [6.573, 7.714, 5.662], [2.302, 7.87, 10.084], [0.367, 1.914, 6.127], [4.869, 4.063, 5.477], [7.526, 9.111, 16.264], [4.868, 2.918, 7.811], [9.285, 6.987, 6.123], [3.149, 9.836, 8.68], [7.071, 7.282, 14.264], [9.59, 3.572, 8.449], [6.321, 9.27, 5.19], [6.818, 10.405, 15.63], [9.541, 9.507, 8.031], [0.83, 8.652, 15.851], [3.066, 2.214, 5.889], [2.627, 5.243, 10.199], [0.346, 6.641, 5.731], [5.603, 3.122, 20.055], [7.891, 1.021, 18.657], [0.48, 6.796, 13.824], [3.12, 0.746, 22.379], [6.56, 5.173, 16.092], [8.369, 9.838, 21.9], [4.389, 1.385, 15.324], [6.618, 7.433, 23.913], [8.992, 7.081, 13.432], [7.025, 9.769, 19.008], [10.086, 5.714, 20.296], [9.568, 9.686, 15.445], [10.119, 5.994, 22.39], [3.115, 4.619, 23.864], [8.373, 3.329, 23.486], [8.776, 2.556, 13.239], [4.871, 8.58, 23.484], [6.986, 2.994, 18.484], [1.371, 7.11, 22.098], [4.868, 1.864, 22.093], [4.87, 7.112, 22.095], [3.117, 9.87, 23.847], [5.361, 10.182, 15.003], [6.721, 3.272, 16.364], [2.05, 10.078, 19.17], [9.711, 1.473, 19.701], [9.24, 7.407, 15.534], [7.963, 0.423, 14.636], [10.118, 7.432, 23.913], [3.12, 5.993, 22.39], [1.673, 7.241, 18.35], [3.227, 2.828, 17.92], [5.544, 7.298, 17.638], [6.646, 1.023, 16.864], [6.619, 5.996, 22.387], [10.326, 6.579, 18.513], [10.123, 2.179, 23.907], [8.903, 4.941, 13.878], [8.37, 8.583, 23.485], [2.344, 4.349, 16.794], [8.374, 4.588, 21.907], [1.374, 1.863, 22.088], [1.365, 9.835, 21.9], [6.668, 1.346, 20.332], [6.622, 9.875, 23.856], [6.492, 6.354, 20.268], [4.875, 9.836, 21.901], [10.124, 4.622, 23.864], [0.712, 0.779, 18.387], [3.12, 2.176, 23.913], [10.241, 8.266, 19.76], [8.4, 6.966, 18.055], [4.865, 4.586, 21.907], [4.869, 3.329, 23.488], [2.672, 1.854, 14.492], [6.62, 4.622, 23.858], [1.955, 8.193, 19.977], [7.114, 7.056, 16.465], [4.754, 6.498, 19.285], [4.224, 1.876, 19.535], [8.368, 7.112, 22.096], [10.121, 0.744, 22.38], [6.619, 2.182, 23.909], [1.37, 8.579, 23.484], [6.619, 0.747, 22.381], [3.122, 7.43, 23.916], [10.119, 9.873, 23.855], [8.371, 1.863, 22.093], [4.011, 8.41, 19.594], [3.011, 6.276, 20.378], [1.372, 3.328, 23.486], [1.37, 4.584, 21.905], [4.327, 4.522, 14.391], [7.671, 4.078, 12.114], [8.628, 3.133, 15.867], [9.286, 9.064, 13.385], [1.152, 4.844, 17.051], [0.453, 3.271, 14.674], [1.654, 2.426, 19.191], [0.328, 4.536, 18.125], [0.166, 3.599, 20.119], [9.696, 4.373, 10.896], [4.711, 10.258, 18.84], [6.094, 5.198, 13.029], [8.466, 0.484, 12.48], [3.78, 0.896, 17.194], [8.032, 8.117, 19.96], [4.494, 4.384, 18.913], [9.489, 0.178, 17.396], [0.23, 6.51, 10.544], [9.704, 5.752, 10.946], [0.602, 5.945, 16.39]]}, "structure_after_r2SCAN": {"cell_angstrom": [10.5, 10.5, 29.0], "elements": "O O Si O O O O O O Si Si O Si Si Si O O O Si O O O Si O O O Si Si O O Si O O O Si O Si O O Si O O O O O Si O Si O Si Si O O Si Si Si O O O O O Si O O O O Si Si O O O O Hf Hf O Hf O O Hf O Hf O O Hf Hf O Hf O Hf O O O O O O Hf O O O O O Hf O Hf O O Hf Hf O O Hf O O O O O O O O O Hf O O O O Hf O O Hf Hf Hf O O Hf O Hf Hf O O O O O Hf O Gd Gd O O B O O O Gd O Gd O Gd O Gd O O O B O", "tags": "10000100011111010100010000011110100100011101110110011100100100010010101011121212111122212122221111112211112121212221212212112212111122222222112211111111111111111111", "positions_angstrom": [[5.131, 4.32, 10.066], [2.27, 1.735, 8.274], [4.449, 5.534, 6.077], [8.019, 7.15, 5.084], [8.524, 3.012, 6.308], [8.359, 2.284, 10.619], [5.318, 6.712, 5.336], [0.569, 9.319, 8.524], [6.514, 10.289, 7.574], [1.973, 1.703, 9.882], [2.869, 9.438, 10.235], [5.873, 8.624, 9.642], [1.208, 1.993, 15.052], [9.389, 3.617, 14.413], [6.81, 8.898, 8.392], [1.379, 1.934, 16.697], [5.598, 1.404, 5.711], [8.344, 9.048, 9.018], [6.651, 0.181, 5.976], [6.735, 7.722, 7.282], [9.37, 0.597, 7.728], [0.273, 0.769, 14.593], [8.494, 4.187, 7.421], [1.124, 5.967, 8.2], [9.398, 8.479, 6.775], [2.342, 7.92, 7.053], [1.857, 1.486, 6.686], [9.615, 3.044, 9.982], [6.712, 10.217, 11.673], [3.702, 4.28, 12.424], [0.485, 7.328, 15.295], [7.057, 4.287, 8.121], [4.665, 3.237, 16.411], [2.818, 5.676, 5.983], [5.484, 4.293, 8.466], [5.917, 2.768, 14.471], [4.62, 2.615, 6.209], [8.17, 0.663, 5.539], [8.886, 5.684, 7.005], [5.677, 9.102, 11.205], [8.593, 6.411, 11.533], [4.514, 6.833, 14.396], [1.88, 10.378, 6.454], [4.111, 9.556, 11.231], [1.92, 0.228, 10.615], [1.646, 6.428, 9.733], [4.791, 5.529, 7.672], [3.634, 4.144, 10.86], [5.755, 7.754, 12.082], [1.972, 9.331, 7.688], [1.638, 6.504, 6.733], [0.501, 2.285, 10.228], [3.117, 2.648, 10.489], [5.789, 6.894, 13.436], [9.27, 1.555, 6.404], [6.573, 7.714, 5.662], [2.312, 7.888, 10.087], [0.367, 1.914, 6.127], [4.869, 4.063, 5.477], [7.603, 9.222, 16.208], [4.868, 2.918, 7.811], [9.285, 6.987, 6.123], [3.149, 9.836, 8.68], [7.134, 7.391, 14.257], [9.59, 3.572, 8.449], [6.321, 9.27, 5.19], [6.895, 10.525, 15.59], [9.541, 9.507, 8.031], [0.899, 8.798, 15.785], [3.066, 2.214, 5.889], [2.638, 5.256, 10.192], [0.346, 6.641, 5.731], [5.63, 3.235, 19.944], [7.938, 1.156, 18.602], [0.527, 6.932, 13.749], [3.152, 0.869, 22.292], [6.576, 5.31, 16.082], [8.402, 9.961, 21.813], [4.471, 1.507, 15.227], [6.651, 7.556, 23.826], [9.035, 7.179, 13.393], [7.094, 9.912, 18.931], [10.126, 5.858, 20.208], [9.632, 9.813, 15.38], [10.152, 6.117, 22.303], [3.148, 4.742, 23.777], [8.405, 3.452, 23.399], [8.793, 2.685, 13.214], [4.903, 8.704, 23.397], [7.042, 3.119, 18.416], [1.403, 7.233, 22.011], [4.901, 1.987, 22.006], [4.902, 7.235, 22.008], [3.15, 9.993, 23.76], [5.445, 10.303, 14.946], [6.773, 3.409, 16.316], [2.093, 10.184, 19.081], [9.764, 1.547, 19.648], [9.319, 7.526, 15.49], [8.04, 0.554, 14.602], [10.15, 7.555, 23.826], [3.152, 6.116, 22.303], [1.756, 7.357, 18.271], [3.25, 2.891, 17.808], [5.657, 7.485, 17.642], [6.701, 1.143, 16.817], [6.651, 6.119, 22.3], [10.409, 6.693, 18.422], [10.156, 2.302, 23.82], [8.938, 5.077, 13.829], [8.402, 8.706, 23.398], [2.47, 4.472, 16.647], [8.407, 4.711, 21.82], [1.406, 1.986, 22.001], [1.398, 9.958, 21.813], [6.723, 1.497, 20.27], [6.654, 9.998, 23.769], [6.507, 6.445, 20.197], [4.907, 9.959, 21.814], [10.157, 4.745, 23.777], [0.748, 0.879, 18.319], [3.152, 2.299, 23.826], [10.31, 8.383, 19.634], [8.482, 7.036, 17.966], [4.898, 4.709, 21.82], [4.901, 3.452, 23.401], [2.733, 2.014, 14.462], [6.652, 4.745, 23.771], [2.003, 8.313, 19.895], [7.181, 7.179, 16.423], [4.78, 6.605, 19.213], [4.303, 1.964, 19.368], [8.401, 7.236, 22.009], [10.154, 0.867, 22.293], [6.652, 2.305, 23.822], [1.402, 8.702, 23.397], [6.652, 0.87, 22.294], [3.154, 7.553, 23.829], [10.151, 9.996, 23.768], [8.403, 1.986, 22.006], [4.04, 8.512, 19.538], [3.045, 6.396, 20.312], [1.405, 3.451, 23.399], [1.402, 4.707, 21.818], [4.275, 4.678, 14.441], [7.586, 4.153, 12.092], [8.681, 3.298, 15.832], [9.325, 9.167, 13.358], [1.291, 4.991, 16.955], [0.498, 3.402, 14.601], [1.72, 2.499, 19.125], [0.498, 4.679, 18.057], [0.21, 3.701, 20.046], [9.592, 4.461, 10.844], [4.78, 10.315, 18.659], [6.075, 5.334, 13.063], [8.52, 0.585, 12.409], [3.776, 0.992, 17.045], [8.07, 8.204, 19.855], [4.52, 4.51, 18.848], [9.542, 0.318, 17.319], [0.24, 6.544, 10.537], [9.67, 5.835, 10.913], [0.721, 6.084, 16.306]]}, "run_times": ["melt and quench of 2 cells with the learned potential PET-MAD, 64 runs (164 atoms): 2,567 to 9,556 s each on 4 vCPUs (AMD EPYC, Intel Xeon).", "r²SCAN relaxation in VASP, 128 runs (164 atoms): 756 to 5,720 s each on 16 vCPUs (AMD EPYC, Intel Xeon).", "HSE06 single point in VASP, 4 runs (164 atoms): 1,456 to 2,248 s each on 16 vCPUs (AMD EPYC, Intel Xeon)."]}